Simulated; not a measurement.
{"formula": "Ti2CoZn", "space_group": "P4/mmm", "property": "relaxed structure and formation energy", "method": {"name": "r²SCAN", "program": "dft", "known_error": "On magnetic metals in our tests, it missed measured formation enthalpies by 0.08 eV per atom and volumes by 2% on average. Its competing phases and elements may have used any of our builds. Put on one zero, their energies agreed within 0.13 meV per atom in nine of ten, but about one magnetic run in fifty ended in another state."}, "notes": ["A learned potential took the relaxation's first steps, and DFT finished it. No distortion of lower symmetry was looked for, except any that an order of spins or orbitals brings, so the crystal may be unstable against one.", "The hull is built from a list of measured and predicted phases of these elements, in the same method. Most of those were relaxed by a learned potential and then loosely by DFT, which in a few left the potential's cell as it was.", "In our tests the cohesive energies of 22 transition metals missed by 0.4 eV per atom on average, and a compound carries its elements' errors in proportion.", "The states at the Fermi level are averaged over about 0.1 eV.", "The formation energy is relative to ω-Ti (lower in r²SCAN than its usual form), ferromagnetic fcc Co (lower in r²SCAN than its usual form) and hcp Zn.", "Our list of phases has no other structure of this formula, so none was compared.", "r²SCAN puts the magnetic metals Cr, Fe and Co too low in energy beside many of their compounds, so one that has been made can seem unstable, most of all where that element is among its competing phases. In our tests, the formation energies of CoSb, Co₂P, Zr₂Co, HfCo₂, FeGe, FeSi and Cr₃Si lay about 0.1 to 0.2 eV per atom above measured ones, but those of Pt's alloys with Cr or Fe (CrPt₃, FePt, FePt₃ and Fe₃Pt) lay about as far below.", "r²SCAN can give a metal moments that are too large, or that the real one lacks, and can choose the wrong order."], "values": {"formation_energy_eV_per_atom": -0.296, "energy_above_hull_meV_per_atom": 39, "cohesive_energy_eV_per_atom": 4.19, "band_gap_eV": 0.0, "states_at_fermi_level_per_eV_per_atom": 0.72, "unenhanced_sommerfeld_coefficient_mJ_per_K2_per_mol_of_atoms": 1.71, "density_g_per_cm3": 6.36, "volume_Å3_per_atom": 14.36, "magnetic_order": "antiferromagnetic", "kind_of_order_is_decided_in_this_method": true, "net_moment_μB_per_formula_unit": 0.0, "dimensions_of_bonding": 3, "is_polar": false, "nearest_neighbours_Å": {"Ti–Co": 2.59, "Ti–Zn": 2.71}, "neighbours": {"Ti": "4 Co at 2.59 Å, 4 Zn at 2.71 Å and 6 Ti (1 at 2.94, 4 at 3.02 and 1 at 3.34 Å)", "Co": "8 Ti at 2.59 Å, 4 Co at 3.02 Å and 2 Zn at 3.14 Å", "Zn": "8 Ti at 2.71 Å, 4 Zn at 3.02 Å and 2 Co at 3.14 Å"}, "lowest_mixture_of_other_formulas": [{"formula": "TiCo", "space_group": "Pm-3m", "share_of_atoms": 0.5, "formation_energy_eV_per_atom": -0.408, "structure_is_from": "the Materials Project"}, {"formula": "TiZn", "space_group": "P4/mmm", "share_of_atoms": 0.5, "formation_energy_eV_per_atom": -0.263, "structure_is_by_analogy": true}], "energy_above_that_mixture_meV_per_atom": 39}, "structure": {"cell": {"a": 3.025, "c": 6.277}, "sites": [["Ti", "2g", 0, 0, 0.2341], ["Co", "1c", 0.5, 0.5, 0], ["Zn", "1d", 0.5, 0.5, 0.5]], "relaxed_in": "r²SCAN", "before_relaxation": {"source": "a calculated one from the Open Quantum Materials Database", "space_group": "P4/mmm", "cell": {"a": 3.032, "c": 6.202}, "sites": [["Ti", "2g", 0, 0, 0.2306], ["Co", "1c", 0.5, 0.5, 0], ["Zn", "1d", 0.5, 0.5, 0.5]]}}, "run_times": {"relaxation_and_ground_state": ["The learned potential PET-OMat, first guess at the structure, which DFT may not use (4 atoms): 10 s on 4 vCPUs (Intel Xeon).", "r²SCAN single point, 10 runs: from 4 s (4 atoms, 512 k-points, light settings) to 46 s (8 atoms, 768 k-points, spin-polarised) on 4 vCPUs, summing to 2.8 min.", "r²SCAN relaxation (4 atoms, 648 k-points, spin-polarised, 6 steps): 17 s on 4 vCPUs (AMD EPYC).", "r²SCAN relaxation, 4 runs (spin-polarised): from 7 s (8 atoms, 324 k-points, 5 steps) to 25 s (16 atoms, 180 k-points, 5 steps) on 16 vCPUs, summing to 64 s.", "r²SCAN single point with band energies (8 atoms, 768 k-points, bands at 196 k-points, spin-polarised): 13 s on 16 vCPUs (Intel Xeon).", "Together these used 34 vCPU-minutes."]}}